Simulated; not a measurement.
{"material": "amorphous Si₅₈Zn₂₇La₁₅ oxide", "family": "silicate glasses and oxynitrides", "design": {"base": "Si", "second": "La", "second_percent": 15, "third": "Zn", "third_percent": 27, "fourth": null, "fourth_percent": 0, "nitrogen": 0}, "nominal_atomic_percent": {"La": 5.65, "O": 62.34, "Si": 21.85, "Zn": 10.17}, "method": "One cell of this glass, which learned potentials quenched from the melt and DFT then relaxed. One cell's values scatter about the glass's. Springs kept the hot anions from pairing. So fast a quench leaves more disorder than a real glass has, and the composition may really crystallise or unmix. VASP then calculated the cells in r²SCAN+rVV10 at one k-point, without spin. A cell counts as relaxed if no force is over 0.15 eV/Å. A learned potential proposes how the ions follow a strain or a field, and directions in which it slides are pinned. That can leave one cell's modulus a fifth too high. The moduli are Voigt's averages, an upper bound. Neighbours are counted within 1.32 times the cation's usual distance to its three nearest anions, and their means are over the cations. The mean bond length averages each kind of bond's median. The formation energy is from the elements' crystals and molecules, whose runs had their own cutoff and k-meshes, with no correction. The electrons' responses are plain r²SCAN's. The spectrum is of independent electrons on a finer mesh, with the empty bands raised by HSE06's shift. Tauc's line is fitted where α is 30,000 to 200,000 per cm, and no gap is given where it ends well below the cells' lowest transitions. The index is at 633 nm, from ε∞ in a finite field, with that spectrum's dispersion.", "check_against_measurements": {"summary": "Against measurements on dense films and bulk glasses of oxides and oxynitrides, this method's mean error, and its root-mean-square error in a change, were: density 1% low and 5% (45 cases); Young's modulus 18% low and 21% (29 cases); index 1% high and 3% (34 cases); dielectric constant κ 3% low and 37% (76 cases); Tauc gap 13% low and 23% (31 cases, and 1 with no value). Over amorphous materials of all sorts, they were 1% high and 2% for 50 bond lengths, and 1% high and 13% for 53 coordination numbers. No formation energy or thermal conductivity was compared.", "properties": {"density": {"bar": "met", "least_change_taken_as_resolved": "12%"}, "Young's modulus": {"bar": "missed, with an error in a change of 21% (23% among films), against a bar of 11% and 64% for predicting no change", "least_change_taken_as_resolved": "26%"}, "refractive index": {"bar": "missed, with an error in a change of 4.1% among films, against a bar of 3.5% and 19% for predicting no change", "least_change_taken_as_resolved": "7%"}, "dielectric constant κ": {"bar": "missed, with an error in a change of 37% (45% among films), against a bar of 15% and 90% for predicting no change", "least_change_taken_as_resolved": "45%"}, "Tauc gap": {"bar": "missed, with an error in a change of 23%, against a bar of 9% and 39% for predicting no change", "least_change_taken_as_resolved": "26%"}, "mean bond length": {"bar": "missed, with an error in a change of 2.7% among films, against a bar of 2% and 22% for predicting no change", "least_change_taken_as_resolved": "4%"}, "mean coordination number": {"bar": "missed, with an error in a change of 13% (15% among films), against a bar of 10% and 69% for predicting no change", "least_change_taken_as_resolved": "17%"}}}, "atoms_in_the_cell": {"La": 6, "O": 63, "Si": 22, "Zn": 10}, "density_g_per_cm3": 3.561, "youngs_modulus_gpa": 66.453, "mean_coordination": 4.421, "mean_bond_length_angstrom": 1.909, "formation_energy_ev_per_atom": -2.829, "bulk_modulus_gpa": 52.527, "shear_modulus_gpa": 25.774, "failures": [], "structure_from_the_learned_potential": {"cubic_cell_side_angstrom": 11.368, "positions_angstrom": {"La": [[5.492, 5.361, 2.476], [1.973, 9.439, 9.644], [9.706, 0.068, 3.561], [7.507, 4.065, 10.569], [0.334, 6.385, 6.716], [5.487, 10.921, 7.798]], "O": [[2.574, 4.754, 9.2], [3.777, 9.89, 1.965], [8.82, 3.803, 7.928], [8.691, 7.107, 1.047], [3.593, 11.308, 9.91], [9.422, 11.101, 9.664], [0.053, 10.31, 8.072], [7.715, 5.376, 2.718], [3.896, 9.124, 8.353], [3.135, 7.068, 10.542], [2.112, 0.873, 0.608], [9.294, 10.13, 5.37], [8.584, 2.19, 10.28], [2.483, 1.771, 6.017], [6.222, 6.415, 0.16], [0.37, 2.789, 11.143], [3.271, 2.596, 10.483], [2.468, 10.479, 5.48], [10.01, 3.515, 3.56], [7.258, 8.951, 0.075], [10.448, 1.538, 8.119], [0.656, 0.502, 9.89], [2.755, 7.855, 6.291], [7.431, 8.338, 4.982], [7.356, 10.302, 2.514], [0.058, 4.019, 7.894], [0.566, 9.431, 0.055], [8.222, 1.823, 4.378], [7.808, 0.114, 0.281], [6.797, 10.841, 5.717], [8.063, 6.846, 9.835], [5.509, 6.404, 4.756], [10.434, 5.884, 2.66], [9.362, 6.259, 6.989], [1.272, 7.132, 8.766], [5.081, 1.393, 6.225], [6.909, 5.607, 7.412], [5.623, 1.222, 3.057], [6.333, 3.225, 1.176], [4.71, 1.104, 0.726], [7.785, 9.212, 7.476], [8.143, 4.337, 5.423], [2.482, 8.478, 3.747], [4.074, 3.264, 2.31], [2.242, 1.033, 3.55], [5.14, 4.389, 9.787], [0.371, 10.255, 2.615], [0.495, 8.597, 5.56], [4.239, 3.896, 5.665], [5.253, 8.521, 6.338], [0.799, 5.503, 10.794], [3.856, 2.76, 8.018], [9.525, 9.775, 1.401], [10.898, 0.481, 0.885], [0.43, 5.139, 4.871], [0.916, 4.031, 2.457], [10.127, 2.757, 5.945], [6.871, 0.479, 9.188], [4.421, 6.515, 7.927], [4.034, 7.084, 2.089], [5.139, 8.843, 3.75], [0.228, 0.394, 5.156], [9.343, 4.609, 0.684]], "Si": [[3.797, 3.645, 9.353], [8.996, 5.72, 1.847], [11.187, 4.678, 3.491], [3.815, 8.458, 2.802], [9.043, 3.14, 4.801], [3.923, 2.515, 6.401], [0.616, 1.238, 11.336], [2.038, 8.901, 5.234], [10.222, 3.01, 7.523], [1.954, 6.194, 9.905], [7.943, 10.07, 1.037], [5.868, 7.949, 4.923], [11.074, 10.173, 1.138], [5.248, 2.228, 1.815], [7.848, 9.629, 5.915], [3.514, 1.074, 11.011], [8.136, 0.667, 10.151], [7.557, 7.348, 11.275], [1.83, 0.61, 5.083], [4.06, 7.933, 7.294], [10.757, 0.16, 8.89], [8.302, 5.021, 6.903]], "Zn": [[5.491, 10.707, 2.576], [4.861, 6.349, 10.04], [8.021, 7.44, 8.057], [6.421, 1.196, 4.837], [2.337, 2.84, 2.843], [0.759, 3.83, 9.607], [2.179, 10.899, 2.299], [11.277, 4.459, 0.772], [11.003, 10.196, 6.236], [5.221, 5.331, 6.459]]}}, "structure_relaxed_by_dft": {"cubic_cell_side_angstrom": 11.323, "positions_angstrom": {"La": [[5.45, 5.315, 2.433], [1.993, 9.428, 9.595], [9.653, 0.11, 3.507], [7.522, 4.053, 10.526], [0.297, 6.385, 6.715], [5.522, 10.879, 7.798]], "O": [[2.556, 4.753, 9.194], [3.755, 9.84, 1.939], [8.733, 3.759, 7.897], [8.65, 7.119, 1.087], [3.614, 11.278, 9.828], [9.39, 11.025, 9.671], [0.057, 10.251, 8.034], [7.676, 5.359, 2.74], [3.916, 9.097, 8.304], [3.137, 7.085, 10.499], [2.13, 0.838, 0.591], [9.245, 10.101, 5.317], [8.668, 2.198, 10.293], [2.454, 1.738, 6.018], [6.218, 6.382, 0.158], [0.396, 2.793, 11.156], [3.268, 2.597, 10.465], [2.442, 10.424, 5.388], [9.98, 3.505, 3.53], [7.205, 8.931, 0.076], [10.348, 1.482, 8.053], [0.646, 0.524, 9.845], [2.732, 7.83, 6.258], [7.414, 8.265, 4.942], [7.349, 10.24, 2.536], [0.019, 3.987, 7.896], [0.604, 9.381, 0.066], [8.168, 1.829, 4.327], [7.781, 0.14, 0.325], [6.734, 10.777, 5.653], [8.073, 6.837, 9.806], [5.469, 6.334, 4.706], [10.384, 5.905, 2.714], [9.299, 6.225, 6.978], [1.273, 7.136, 8.732], [5.062, 1.391, 6.225], [6.845, 5.59, 7.395], [5.606, 1.196, 3.042], [6.359, 3.186, 1.151], [4.735, 1.068, 0.695], [7.738, 9.189, 7.43], [8.082, 4.328, 5.392], [2.462, 8.383, 3.7], [4.086, 3.237, 2.26], [2.229, 1.06, 3.518], [5.137, 4.38, 9.767], [0.377, 10.181, 2.639], [0.464, 8.546, 5.509], [4.17, 3.872, 5.616], [5.238, 8.454, 6.281], [0.783, 5.523, 10.767], [3.823, 2.776, 7.995], [9.496, 9.721, 1.374], [10.881, 0.464, 0.918], [0.425, 5.09, 4.91], [0.943, 4.075, 2.471], [10.065, 2.756, 5.911], [6.88, 0.568, 9.177], [4.384, 6.478, 7.896], [3.995, 7.026, 2.007], [5.122, 8.757, 3.687], [0.202, 0.412, 5.114], [9.318, 4.638, 0.707]], "Si": [[3.782, 3.65, 9.334], [8.959, 5.731, 1.886], [11.151, 4.683, 3.508], [3.784, 8.391, 2.743], [8.993, 3.143, 4.762], [3.884, 2.498, 6.386], [0.625, 1.233, 11.306], [2.008, 8.842, 5.172], [10.149, 2.974, 7.496], [1.948, 6.202, 9.881], [7.913, 10.031, 1.046], [5.849, 7.876, 4.871], [11.052, 10.098, 1.155], [5.266, 2.19, 1.785], [7.804, 9.582, 5.854], [3.523, 1.067, 10.955], [8.146, 0.695, 10.156], [7.542, 7.332, 11.242], [1.805, 0.613, 5.041], [4.043, 7.898, 7.248], [10.705, 0.138, 8.858], [8.234, 4.993, 6.88]], "Zn": [[5.476, 10.627, 2.592], [4.859, 6.342, 10.0], [7.956, 7.417, 8.024], [6.381, 1.199, 4.826], [2.355, 2.876, 2.849], [0.734, 3.823, 9.601], [2.172, 10.866, 2.285], [11.25, 4.485, 0.8], [10.947, 10.16, 6.192], [5.168, 5.292, 6.418]]}}, "run_times": ["melt and quench on the learned potential PET-MAD-S 1.6 (with VASP's single points, to correct its pressure), 6 runs (96 to 103 atoms): 3,936 to 5,872 s each on 4 vCPUs (AMD EPYC, Intel Xeon).", "r²SCAN+rVV10 relaxation in VASP, 6 runs (96 to 103 atoms): 492 to 4,554 s each on 16 vCPUs (AMD EPYC, Intel Xeon).", "r²SCAN response to a field in VASP, 4 runs (101 to 103 atoms): 2,006 to 3,268 s each on 16 vCPUs (AMD EPYC).", "r²SCAN+rVV10 force constants in VASP, 4 runs (101 to 103 atoms): 1,185 to 1,958 s each on 16 vCPUs (AMD EPYC, Intel Xeon).", "r²SCAN+rVV10 elastic constants in VASP, 6 runs (96 to 103 atoms): 1,819 to 4,807 s each on 16 vCPUs (AMD EPYC, Intel Xeon).", "HSE06 levels in VASP, 4 runs (101 to 103 atoms): 179 to 269 s each on 16 vCPUs (AMD EPYC, Intel Xeon).", "r²SCAN optical spectrum in VASP, 4 runs (101 to 103 atoms): 703 to 1,312 s each on 16 vCPUs (AMD EPYC, Intel Xeon).", "r²SCAN response to a field in VASP (again, by damped steps, as the Born charges had missed their sum rule) (101 atoms): 2,426 s on 16 vCPUs (Intel Xeon)."]}